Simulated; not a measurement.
{"material": "amorphous SiO₂/largely crystalline HfO₂ with an oxide layer of 75% W and 25% Mo", "family": "dipole layers between amorphous silica and largely crystalline hafnia", "design": {"dopant": "W", "codopant": "Mo", "share": 25}, "added_cations_1e14_per_cm2": {"Mo": 1.81, "W": 5.44}, "method": "Learned potentials made this structure. NEP89 quenched the two films, and PET-MAD relaxed them, and then, with every mass set to 25 u, melted the middle of the stack at 5000 K, held it at 3200 K for 4.5 ps, cooled it to 1400 K in 9 ps and then to 100 K, and relaxed it. r²SCAN at 500 eV (PAW, Γ point, dipole correction) then relaxed it for up to 12 steps, towards 0.12 eV/Å. Atoms tagged 0 stayed where the potentials put them, and those tagged 2 moved as one body. The undoped stacks' and crystalline oxides' values were calculated beforehand in the DFT code, with the same PAW files. A threshold shift is the vacuum step of a blank, which is the same stack with a layer of HfO₂, less this stack's.", "check_against_measurements": "This method missed its check: for six elements, differences between mean shifts were 0.32 V off, where 0.25 was allowed and predicting no change gives 0.44. That supports a large change's direction, and not its size. The other quantities are unchecked. No measured shift was compared for Mo. No measured shift was compared for W.", "limits": "There is no silicon channel, gate metal or fixed charge, and the layer was put at the interface by hand. The potentials have no explicit long-range electrostatics. PET-MAD's energies favour large dipoles more than r²SCAN's do, so it probably exaggerates differences between layers. The slab's free faces can set its gap. The melt's height is fixed by an assumed volume for each oxide, which the added thickness mostly repeats.", "note": "This is one small glass. Its step scatters from glass to glass by 0.6 to 1.2 V, depending on the layer, so only the mean of many is a prediction. A state's shares are as the DFT code divides it among the atoms, and another division would give other shares.", "zero_of_the_shifts": "The blank only adds HfO₂ to HfO₂, which should shift nothing, yet its vacuum step lies 0.26 ± 0.05 V from that of the stack with no layer, for an unknown cause. So the zero of these shifts is unsure by about that much, and those from the blank were mostly more negative than the measured ones. This layer's mean shift is negative from the blank and positive from the stack with no layer, so the calculation doesn't show which way it moves a threshold.", "threshold_shift_of_all_cells_V": {"mean": -0.197, "standard_error": 0.074, "cells": 125, "mean_from_the_stack_with_no_layer": 0.069}, "r2SCAN": {"vacuum_step_hafnia_less_silica_eV": -1.461, "slab_gap_eV": 2.014, "highest_filled_state_shares": {"O": 0.95, "Si": 0.03, "Hf": 0.01, "W": 0.0, "Mo": 0.01}, "lowest_empty_state_shares": {"O": 0.39, "Si": 0.01, "Hf": 0.02, "W": 0.46, "Mo": 0.13}, "threshold_shift_V": 0.495, "largest_force_left_eV_per_angstrom": 0.1, "dopants": {"Mo": {"effective_coordination_number": 4.23, "oxygen_bond_angstrom": 1.802, "share_of_its_oxygens_on_Si": 0.22, "share_of_its_oxygens_on_Hf": 0.44}, "W": {"effective_coordination_number": 4.44, "oxygen_bond_angstrom": 1.836, "share_of_its_oxygens_on_Si": 0.15, "share_of_its_oxygens_on_Hf": 0.52}}, "Si_O_Si_bridges": 45, "oxygens_on_one_Si": 6, "O_O_bonds": 0}, "HSE06_on_that_structure": {"vacuum_step_hafnia_less_silica_eV": -1.544, "slab_gap_eV": 3.038}, "structure_from_the_learned_potentials": {"cell_angstrom": [10.5, 10.5, 31.0], "elements": "O Si Si Si O O O Si O O O O O O O Si O O Si Si O O Si O O Si O O Si O Si O Si O Si O O O Si O O O O O Si Si O O O Si O O O O Si O O Si O O O O O Si O Si O Si Si Si O O O O Hf O O O Hf Hf O Hf O Hf Hf O O Hf O O O O Hf O O O O Hf Hf O O O Hf O O Hf O O O O Hf O Hf Hf O O Hf Hf Hf O O O O O O O O O Hf O O Hf Hf Hf Hf O O O O Hf O O O O O O O W O O O O O O O W O O Mo O O O O O W O O W O O O W Mo O O W", "tags": "00010101100101010011101101110001011110000001000010010101011110101100010112121211111222221212111212222222112122211212121121221211112122121122211111111111111111111111111111111111", "positions_angstrom": [[7.743, 0.365, 5.719], [9.655, 6.299, 8.338], [7.18, 1.645, 6.594], [8.174, 6.645, 11.124], [1.966, 5.513, 5.921], [2.442, 3.388, 9.802], [10.245, 7.582, 7.553], [2.546, 9.702, 10.485], [0.417, 2.623, 11.071], [6.762, 8.245, 5.524], [7.498, 1.3, 8.172], [1.614, 8.789, 11.47], [8.402, 5.485, 7.687], [6.288, 9.697, 12.463], [0.429, 5.288, 8.259], [9.799, 0.368, 13.499], [3.124, 0.401, 6.945], [3.268, 7.054, 7.683], [1.132, 8.353, 12.976], [3.534, 4.223, 13.292], [6.657, 6.108, 10.966], [9.973, 4.476, 5.968], [5.077, 6.224, 11.346], [4.851, 7.48, 12.315], [5.882, 6.712, 7.512], [9.936, 5.734, 13.288], [8.265, 8.15, 11.734], [7.407, 10.112, 10.204], [1.796, 0.036, 7.815], [5.55, 1.588, 6.395], [4.544, 6.226, 8.27], [2.23, 8.273, 14.126], [3.195, 3.532, 8.362], [9.103, 6.673, 9.8], [0.774, 2.975, 12.629], [0.086, 4.265, 13.334], [2.207, 4.005, 17.225], [1.057, 1.199, 8.71], [6.973, 10.341, 8.721], [4.412, 6.795, 5.385], [4.245, 4.676, 7.888], [9.366, 8.758, 5.533], [4.045, 2.17, 8.47], [4.313, 4.988, 12.089], [7.913, 9.271, 6.114], [8.308, 4.665, 6.29], [7.144, 5.593, 5.486], [2.264, 9.379, 8.861], [2.381, 3.226, 12.704], [2.872, 6.86, 6.106], [5.365, 10.351, 8.363], [4.443, 6.404, 9.865], [7.734, 9.245, 7.762], [4.091, 9.466, 10.916], [6.051, 6.814, 5.9], [8.979, 0.519, 14.96], [7.751, 3.126, 6.264], [7.685, 9.656, 11.709], [0.047, 9.46, 13.504], [2.292, 0.783, 10.83], [0.463, 6.885, 12.848], [1.903, 3.441, 7.35], [8.79, 5.605, 12.175], [0.908, 4.65, 6.827], [8.769, 1.281, 20.374], [4.792, 9.098, 12.346], [0.64, 10.018, 6.844], [0.274, 8.526, 6.353], [4.538, 0.976, 7.513], [1.554, 2.021, 10.063], [1.712, 7.989, 5.715], [8.665, 0.259, 12.361], [3.619, 4.173, 21.006], [2.28, 5.654, 23.794], [7.53, 5.34, 21.007], [10.253, 2.159, 23.587], [9.185, 6.193, 14.691], [2.281, 9.154, 23.796], [3.333, 4.56, 18.948], [4.554, 5.867, 21.657], [6.273, 0.438, 21.98], [7.214, 10.473, 20.365], [8.765, 1.978, 17.586], [3.746, 9.153, 25.194], [6.411, 0.41, 24.092], [7.526, 2.161, 23.795], [4.998, 5.659, 23.61], [6.411, 7.408, 24.092], [5.949, 1.244, 19.513], [5.041, 0.407, 25.567], [3.569, 7.432, 22.052], [7.857, 3.91, 25.611], [0.363, 9.236, 21.272], [6.154, 4.005, 21.812], [1.064, 3.784, 21.975], [7.523, 9.16, 23.797], [4.137, 9.739, 13.635], [3.746, 2.153, 25.194], [9.003, 2.158, 25.175], [10.296, 7.408, 25.542], [7.855, 0.411, 25.61], [10.252, 5.657, 23.587], [3.745, 5.653, 25.192], [4.998, 9.159, 23.611], [0.778, 7.358, 21.973], [8.726, 7.95, 19.04], [2.598, 7.403, 25.61], [7.033, 9.09, 18.519], [2.598, 3.903, 25.61], [5.042, 7.405, 25.567], [1.167, 0.403, 24.075], [0.431, 2.577, 19.61], [0.272, 5.518, 21.38], [1.166, 3.903, 24.072], [4.726, 6.079, 19.562], [2.598, 0.403, 25.615], [4.802, 2.298, 21.036], [9.003, 5.657, 25.174], [10.107, 2.332, 21.526], [0.675, 0.55, 21.982], [10.297, 3.905, 25.543], [9.299, 6.259, 20.21], [10.294, 0.408, 25.542], [5.042, 3.907, 25.568], [6.41, 6.805, 21.897], [4.999, 2.16, 23.611], [9.755, 4.468, 17.794], [2.291, 9.068, 20.601], [2.175, 9.172, 18.478], [7.412, 4.098, 19.308], [2.281, 2.152, 23.796], [4.017, 9.366, 21.627], [1.166, 7.404, 24.072], [9.002, 9.158, 25.175], [4.765, 1.147, 17.734], [7.525, 5.659, 23.795], [1.796, 9.207, 16.545], [8.872, 9.102, 20.697], [7.856, 7.408, 25.609], [6.411, 3.909, 24.093], [10.252, 9.158, 23.587], [6.34, 2.802, 17.292], [3.653, 0.852, 21.546], [7.088, 6.735, 19.438], [4.296, 10.099, 16.304], [4.111, 2.763, 19.064], [5.375, 8.883, 20.226], [10.357, 1.292, 18.494], [3.865, 7.976, 18.188], [6.223, 7.159, 17.025], [4.558, 3.498, 14.318], [2.22, 0.749, 14.764], [6.505, 6.413, 14.403], [0.17, 1.697, 13.424], [0.913, 1.415, 17.183], [0.215, 6.008, 18.007], [1.383, 5.397, 19.49], [2.764, 5.024, 14.556], [2.944, 9.792, 15.156], [7.841, 8.58, 15.57], [9.087, 4.153, 21.587], [1.233, 6.291, 16.69], [3.872, 2.263, 16.362], [3.342, 0.194, 18.65], [5.578, 7.665, 18.671], [4.561, 4.918, 17.128], [9.239, 9.976, 17.722], [8.119, 10.18, 16.317], [9.075, 6.906, 17.33], [6.605, 0.462, 16.625], [0.368, 7.803, 18.897], [3.557, 3.995, 15.986], [7.807, 3.587, 17.69], [7.554, 4.875, 16.396], [0.537, 10.327, 19.364], [7.622, 6.596, 15.658]]}, "structure_after_r2SCAN": {"cell_angstrom": [10.5, 10.5, 31.0], "elements": "O Si Si Si O O O Si O O O O O O O Si O O Si Si O O Si O O Si O O Si O Si O Si O Si O O O Si O O O O O Si Si O O O Si O O O O Si O O Si O O O O O Si O Si O Si Si Si O O O O Hf O O O Hf Hf O Hf O Hf Hf O O Hf O O O O Hf O O O O Hf Hf O O O Hf O O Hf O O O O Hf O Hf Hf O O Hf Hf Hf O O O O O O O O O Hf O O Hf Hf Hf Hf O O O O Hf O O O O O O O W O O O O O O O W O O Mo O O O O O W O O W O O O W Mo O O W", "tags": "00010101100101010011101101110001011110000001000010010101011110101100010112121211111222221212111212222222112122211212121121221211112122121122211111111111111111111111111111111111", "positions_angstrom": [[7.743, 0.365, 5.719], [9.655, 6.299, 8.338], [7.18, 1.645, 6.594], [8.235, 6.595, 11.148], [1.966, 5.513, 5.921], [2.451, 3.377, 9.804], [10.245, 7.582, 7.553], [2.694, 9.668, 10.434], [0.484, 2.485, 11.086], [6.762, 8.245, 5.524], [7.498, 1.3, 8.172], [1.857, 8.696, 11.43], [8.402, 5.485, 7.687], [6.355, 9.66, 12.485], [0.429, 5.288, 8.259], [9.982, 0.181, 13.472], [3.124, 0.401, 6.945], [3.268, 7.054, 7.683], [1.344, 8.189, 12.886], [3.717, 4.01, 13.253], [6.728, 6.035, 11.002], [9.973, 4.476, 5.968], [5.143, 6.168, 11.348], [4.918, 7.446, 12.297], [5.882, 6.712, 7.512], [10.166, 5.613, 13.168], [8.303, 8.105, 11.739], [7.435, 10.099, 10.208], [1.796, 0.036, 7.815], [5.55, 1.588, 6.395], [4.544, 6.226, 8.27], [2.383, 8.031, 14.088], [3.195, 3.532, 8.362], [9.13, 6.66, 9.805], [0.919, 2.808, 12.621], [0.241, 4.122, 13.261], [2.644, 3.531, 17.229], [1.057, 1.199, 8.71], [6.973, 10.341, 8.721], [4.412, 6.795, 5.385], [4.245, 4.676, 7.888], [9.366, 8.758, 5.533], [4.045, 2.17, 8.47], [4.413, 4.916, 12.097], [7.913, 9.271, 6.114], [8.308, 4.665, 6.29], [7.144, 5.593, 5.486], [2.264, 9.379, 8.861], [2.524, 3.056, 12.671], [2.872, 6.86, 6.106], [5.365, 10.351, 8.363], [4.501, 6.375, 9.87], [7.734, 9.245, 7.762], [4.266, 9.421, 10.769], [6.051, 6.814, 5.9], [9.291, 0.202, 15.0], [7.751, 3.126, 6.264], [7.744, 9.618, 11.708], [0.234, 9.283, 13.378], [2.432, 0.747, 10.772], [0.69, 6.726, 12.641], [1.903, 3.441, 7.35], [8.914, 5.562, 12.172], [0.908, 4.65, 6.827], [9.284, 0.802, 20.298], [4.871, 9.069, 12.246], [0.64, 10.018, 6.844], [0.274, 8.526, 6.353], [4.538, 0.976, 7.513], [1.623, 1.97, 10.05], [1.712, 7.989, 5.715], [8.778, 0.151, 12.401], [4.102, 3.652, 20.967], [2.816, 5.098, 23.767], [8.033, 4.777, 20.957], [10.789, 1.603, 23.561], [9.611, 6.033, 14.659], [2.817, 8.599, 23.77], [3.795, 4.076, 18.915], [5.064, 5.324, 21.642], [6.858, -0.091, 21.951], [7.72, 10.014, 20.299], [9.235, 1.514, 17.524], [4.283, 8.597, 25.168], [6.947, -0.146, 24.066], [8.062, 1.606, 23.768], [5.535, 5.104, 23.584], [6.947, 6.852, 24.066], [6.411, 0.752, 19.458], [5.578, -0.149, 25.54], [4.076, 6.876, 22.057], [8.393, 3.354, 25.584], [0.868, 8.687, 21.222], [6.648, 3.443, 21.748], [1.567, 3.248, 21.952], [8.06, 8.604, 23.771], [4.043, 9.754, 13.408], [4.283, 1.597, 25.168], [9.54, 1.603, 25.148], [10.832, 6.853, 25.515], [8.391, -0.144, 25.583], [10.788, 5.102, 23.561], [4.282, 5.098, 25.166], [5.534, 8.603, 23.584], [1.282, 6.814, 21.946], [9.199, 7.44, 19.051], [3.135, 6.847, 25.584], [7.509, 8.579, 18.518], [3.135, 3.348, 25.584], [5.578, 6.849, 25.541], [1.703, -0.152, 24.049], [0.936, 2.09, 19.625], [0.765, 4.981, 21.363], [1.703, 3.348, 24.046], [5.2, 5.562, 19.539], [3.134, -0.153, 25.589], [5.292, 1.792, 20.961], [9.54, 5.102, 25.148], [10.621, 1.796, 21.515], [1.179, -0.004, 21.947], [10.833, 3.349, 25.516], [9.784, 5.734, 20.199], [10.83, -0.148, 25.516], [5.578, 3.351, 25.542], [6.931, 6.244, 21.872], [5.536, 1.604, 23.585], [10.26, 3.998, 17.711], [2.805, 8.539, 20.572], [2.669, 8.661, 18.437], [7.935, 3.588, 19.232], [2.817, 1.596, 23.77], [4.495, 8.819, 21.624], [1.702, 6.849, 24.046], [9.538, 8.602, 25.148], [5.178, 0.718, 17.636], [8.062, 5.103, 23.769], [2.148, 8.826, 16.562], [9.366, 8.628, 20.67], [8.393, 6.852, 25.583], [6.947, 3.353, 24.067], [10.788, 8.602, 23.561], [6.805, 2.385, 17.191], [4.2, 0.316, 21.514], [7.555, 6.207, 19.414], [4.612, 9.77, 16.098], [4.575, 2.281, 18.988], [5.847, 8.357, 20.214], [10.835, 0.811, 18.506], [4.348, 7.451, 18.154], [6.693, 6.696, 17.014], [4.789, 3.189, 14.149], [2.317, 0.496, 14.927], [6.936, 6.037, 14.392], [0.344, 1.523, 13.434], [1.388, 1.031, 17.213], [0.694, 5.531, 17.992], [1.868, 4.922, 19.478], [3.054, 4.723, 14.614], [3.133, 9.546, 15.099], [8.29, 8.196, 15.634], [9.586, 3.611, 21.567], [1.732, 5.892, 16.711], [4.389, 1.892, 16.228], [3.844, -0.321, 18.576], [6.053, 7.166, 18.685], [4.966, 4.51, 17.056], [9.69, 9.551, 17.768], [8.552, 9.786, 16.378], [9.564, 6.442, 17.334], [6.997, -0.022, 16.716], [0.831, 7.327, 18.936], [3.932, 3.607, 15.924], [8.294, 3.116, 17.591], [8.101, 4.434, 16.275], [1.076, 9.853, 19.336], [8.048, 6.191, 15.656]]}, "run_times": ["melt and quench of 2 cells with the learned potential PET-MAD, 64 runs (176 atoms): 2,081 to 5,469 s each on 4 vCPUs (AMD EPYC, Intel Xeon).", "r²SCAN relaxation, 127 runs (176 atoms): 154 to 815 s each on 16 vCPUs (AMD EPYC, Intel Xeon).", "HSE06 single point, 4 runs (176 atoms): 682 to 804 s each on 16 vCPUs (AMD EPYC, Intel Xeon)."]}